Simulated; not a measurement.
{"formula": "YZrSe3", "space_group": "C2", "property": "relaxed structure and formation energy", "method": {"name": "r²SCAN+rVV10", "program": "dft"}, "notes": ["A learned potential took the relaxation's first steps, and DFT finished it. No distortion of lower symmetry was looked for, except any that an order of spins or orbitals brings, so the crystal may be unstable against one.", "The hull is built from a list of measured and predicted phases of these elements, in the same method. Most of those were relaxed by a learned potential and then loosely by DFT, which in a few left the potential's cell as it was.", "In our tests the cohesive energies of 22 transition metals missed by 0.4 eV per atom on average, and a compound carries its elements' errors in proportion.", "The states at the Fermi level are averaged over about 0.1 eV.", "A label such as Y1 counts that element's sites, in the structure's order.", "The formation energy is relative to hcp Y (ferromagnetic in r²SCAN+rVV10, unlike the real metal; the moments lower that metal by about 40 meV per Y atom), ω-Zr (lower in r²SCAN+rVV10 than its usual form) and trigonal Se.", "Our list of phases has no other structure of this formula, so none was compared."], "values": {"formation_energy_eV_per_atom": -1.855, "energy_above_hull_meV_per_atom": 42, "cohesive_energy_eV_per_atom": 5.54, "band_gap_eV": 0.0, "states_at_fermi_level_per_eV_per_atom": 0.47, "unenhanced_sommerfeld_coefficient_mJ_per_K2_per_mol_of_atoms": 1.11, "density_g_per_cm3": 5.42, "volume_Å3_per_atom": 25.55, "magnetic_order": "none", "dimensions_of_bonding": 3, "is_polar": true, "nearest_neighbours_Å": {"Zr–Se": 2.7, "Y–Se": 2.79}, "neighbours": {"Y1 and Y2": "6 Se at 2.79 to 2.84 Å [YSe₆ octahedron, angles 87 to 94°]", "Zr1 and Zr2": "6 Se at 2.70 to 2.75 Å [ZrSe₆ octahedron, angles 87 to 95°]", "Se1, Se2 and Se3": "2 Zr at 2.70 to 2.75 Å and 2 Y at 2.79 to 2.84 Å"}, "shortest_distances_of_other_pairs_Å": {"Y–Zr": 3.85, "Zr–Zr": 3.86, "Y–Y": 3.96}, "lowest_mixture_of_other_formulas": [{"formula": "Y2Se3", "space_group": "Fddd", "share_of_atoms": 0.5, "formation_energy_eV_per_atom": -2.192, "structure_is_from": "the Materials Project"}, {"formula": "Zr2Se3", "space_group": "Cc", "share_of_atoms": 0.5, "formation_energy_eV_per_atom": -1.602, "structure_is_by_analogy": true}], "energy_above_that_mixture_meV_per_atom": 42}, "structure": {"cell": {"a": 6.663, "b": 11.651, "c": 6.941, "beta": 108.47}, "sites": [["Y", "2a", 0, 0, 0], ["Y", "2b", 0, 0.1635, 0.5], ["Zr", "2a", 0, 0.3339, 0], ["Zr", "2a", 0, 0.6667, 0], ["Se", "4c", 0.2331, 0.498, 0.2485], ["Se", "4c", 0.2426, 0.6732, 0.7534], ["Se", "4c", 0.2494, 0.8308, 0.2464]], "relaxed_in": "r²SCAN+rVV10", "before_relaxation": {"source": "a calculated one from the Open Quantum Materials Database", "space_group": "C2", "cell": {"a": 6.695, "b": 11.699, "c": 7.015, "beta": 108.35}, "sites": [["Y", "2a", 0, 0, 0], ["Y", "2b", 0, 0.1635, 0.5], ["Zr", "2a", 0, 0.3344, 0], ["Zr", "2a", 0, 0.6662, 0], ["Se", "4c", 0.2339, 0.4978, 0.2486], ["Se", "4c", 0.2429, 0.6732, 0.7539], ["Se", "4c", 0.2496, 0.8307, 0.246]]}}, "notes_on_the_results": {"notes": ["Through its 6 Se, Y1 shares edges with 2 Y and 6 Zr, and corners with 2 Y (Y–Se–Y 179°). Through its 6 Se, Y2 shares edges with 2 Y and 4 Zr, and corners with 2 Y (Y–Se–Y 179°) and 4 Zr. Through its 6 Se, each Zr shares edges with 5 Y and 3 Zr, and corners with 2 Y.", "No lower state came from starting with parallel or opposed spins. The first, coarse run had moments, which died in the relaxation."], "on_the_method": {"known_error": "On compounds with a large volume per atom in our tests, it missed measured formation enthalpies by 0.06 eV per atom and volumes by 1.7% on average. Its competing phases and elements may have used any of our builds. Put on one zero, their energies agreed within 0.13 meV per atom in nine of ten, but about one magnetic run in fifty ended in another state."}}, "run_times": {"relaxation_and_ground_state": ["The learned potential PET-MAD, first guess at the structure, which DFT may not use (10 atoms): 11 s on 4 vCPUs (Intel Xeon).", "r²SCAN+rVV10 single point, 2 runs (10 atoms): 12 s (36 k-points, spin-polarised) and 21 s (135 k-points, light settings) on 4 vCPUs (AMD EPYC).", "r²SCAN+rVV10 single point, 10 runs: from 8 s (10 atoms, 135 k-points, spin-polarised, light settings) to 33 s (20 atoms, 80 k-points, spin-polarised, light settings) on 16 vCPUs (AMD EPYC), summing to 3.1 min.", "r²SCAN+rVV10 relaxation, 2 runs (10 atoms, 160 k-points, spin-polarised, 5 steps): 30 to 40 s each on 16 vCPUs (AMD EPYC).", "r²SCAN+rVV10 single point with band energies (10 atoms, 192 k-points, bands at 272 k-points): 25 s on 16 vCPUs (AMD EPYC).", "Together these used 78 vCPU-minutes."]}}